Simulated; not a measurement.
{"formula": "TlCd(NO2)3", "space_group": "R3", "property": "elastic stiffness", "method": {"name": "r²SCAN, from the stresses under strains of about 1% with the atoms relaxed, at 0 K", "program": "dft", "known_error": "In our tests of r²SCAN on semiconductors and insulators without moments, the bulk modulus was typically 6% from the measured one (167 crystals), and the shear modulus 4%, mostly too high (57)."}, "notes": ["The constants are the independent ones, in Voigt's notation, with x along a and y in the plane of a and b.", "The first three moduli are a polycrystal's, as Hill's means of Reuss's and Voigt's bounds, and they give the sound speeds and the Debye temperature. The hydrostatic bulk modulus is a single crystal's, in the limit of zero pressure. The minimum conductivity is Cahill's estimate of what vibrations alone would carry in the same solid fully disordered, at high temperature, and isn't the crystal's.", "An elastically stable crystal can still have unstable vibrations.", "The values leave out spin–orbit coupling.", "The remaining notes are on the crystal's structure and ground state.", "The gap of an oxide of Zn, Cd, In or tetravalent Sn in r²SCAN is often half the real one.", "With spin–orbit coupling a gap in r²SCAN is usually too narrow, so it needn't be nearer the real one than the gap without."], "caution": "The crystal's structure or ground state is in some doubt; see the notes after the results.", "structure": {"cell": {"a": 7.615, "c": 9.151}, "sites": [["Tl", "3a", 0, 0, 0], ["Cd", "3a", 0, 0, 0.4758], ["N", "9b", 0.1699, 0.7814, 0.32], ["O", "9b", 0.0013, 0.7671, 0.2945], ["O", "9b", 0.1119, 0.3764, 0.4265]], "relaxed_in": "r²SCAN", "starting_structure": "a calculated one from the Materials Project"}, "values": {"bulk_modulus_GPa": 36.8, "shear_modulus_GPa": 14.4, "young_modulus_GPa": 38.3, "poisson_ratio": 0.33, "elastically_stable": true, "elastic_constants_GPa": {"C11": 55.3, "C12": 27.8, "C13": 29.0, "C33": 49.1, "C44": 19.3, "C14": 5.5, "C15": 0.2}, "density_g_per_cm3": 4.93, "hydrostatic_bulk_modulus_GPa": 36.8, "bulk_modulus_bounds_GPa": [36.8, 36.8], "shear_modulus_bounds_GPa": [13.4, 15.4], "universal_anisotropy_index": 0.74, "bulk_over_shear_modulus": 2.55, "young_moduli_along_x_y_z_GPa": [32.5, 32.5, 28.9], "linear_compressibilities_along_x_y_z_per_TPa": [8.38, 8.38, 10.5], "longitudinal_sound_speed_km_per_s": 3.37, "transverse_sound_speed_km_per_s": 1.71, "mean_sound_speed_km_per_s": 1.92, "debye_temperature_K": 237, "minimum_lattice_thermal_conductivity_W_per_m_K": 0.65}, "ground_state": {"method": "r²SCAN", "program": "dft", "energy_above_hull_meV_per_atom": 106, "magnetic_order": "none"}, "notes_on_the_results": {"notes": ["The remaining notes are on the crystal's structure and ground state.", "Learned potentials relaxed some other structures of this formula and put them higher, and DFT didn't calculate them, so one may still be lower."]}, "run_times": {"this_property": ["r²SCAN relaxation in a fixed cell for the elastic constants, 5 runs (11 atoms, 128 k-points): from 8 s (2 steps) to 23 s (6 steps) on 16 vCPUs (AMD EPYC), summing to 93 s."]}}